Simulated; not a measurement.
{"formula": "AgGa8Al5", "space_group": "I-4", "property": "plasma frequency and Fermi velocity", "method": {"name": "r²SCAN", "program": "The DFT code and BoltzTraP2 26.3.1", "known_error": "In our tests on 28 metals, its plasma frequencies missed the measured ones by 13% in the median and were mostly too high, most of all in the magnets Fe and FeSn, at 1.7 and 2.6 times the measured."}, "notes": ["BoltzTraP2 interpolated the bands from 2296 irreducible k-points. The sums over the Fermi surface are at 300 K, without spin–orbit coupling. The plasma frequency is Drude's, unscreened. All electrons are taken to have one mean free path λ, which isn't calculated. Correlations that make electrons heavier are left out."], "values": {"plasma_frequency_eV": 4.89, "rms_fermi_velocity_1e5_m_per_s": 6.7, "resistivity_times_mean_free_path_1e-16_ohm_m2": 14.8, "lowest_plasma_frequency_eV": 4.82, "highest_plasma_frequency_eV": 5.04, "resistivity_times_mean_free_path_along_best_axis_1e-16_ohm_m2": 13.6, "resistivity_times_mean_free_path_along_worst_axis_1e-16_ohm_m2": 15.4}, "structure": {"cell": {"a": 8.541, "c": 7.016}, "sites": [["Ag", "2a", 0, 0, 0], ["Ga", "8g", 0.0599, 0.1546, 0.3304], ["Ga", "8g", 0.1721, 0.3368, 0.0117], ["Al", "2c", 0, 0.5, 0.25], ["Al", "8g", 0.1064, 0.6543, 0.8687]], "relaxed_in": "r²SCAN", "starting_structure": "a calculated one from the Alexandria database"}, "ground_state": {"method": "r²SCAN", "program": "dft", "energy_above_hull_meV_per_atom": 121, "magnetic_order": "none"}, "notes_on_the_results": {"notes": ["The plasma frequency is 4.82 eV in the ab plane and 5.04 along c, with a root mean square of 4.89. On their own k-mesh, these sums have 0.37 states per eV and atom at the Fermi level.", "The resistivity times λ is 15.4 × 10⁻¹⁶ Ω m² in the ab plane and 13.6 along c, with a harmonic mean of 14.8."]}, "run_times": {"this_property": ["r²SCAN single point with band energies, 10 runs (14 atoms, 192 k-points): from 10 s (bands at 46 k-points) to 2.6 min (bands at 1,148 k-points) on 16 vCPUs, summing to 8.0 min.", "BoltzTraP2, band interpolation and Boltzmann transport, 5 runs (14 atoms, 6 bands): from 7 s (46 irreducible k-points) to 30 s (2,296 irreducible k-points) on 4 vCPUs (Intel Xeon), summing to 62 s.", "Together these used 2.2 vCPU-hours."]}}